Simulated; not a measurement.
{"formula": "LuAsSe", "space_group": "Pnma", "property": "Seebeck coefficient against doping and temperature", "of": {"carriers": "holes"}, "method": {"name": "Boltzmann equation at a constant relaxation time, on HSE06's bands with spin–orbit coupling, as our own script fitted them to its levels and r²SCAN's", "program": "The DFT code and BoltzTraP2 26.3.1", "known_error": "In our tests on five undoped semimetals at 300 K, it had the wrong sign in two, and missed the measured coefficients by 8 to 79 μV/K, while it gave another, Fe₂VAl, a false gap of about 1 eV. In later tests with the DFT code on ScAs and WSi₂, whose bands overlap by over 1 eV, it had the right signs, and missed their small coefficients by up to 7 μV/K. In our tests on 16 doped crystals with gaps under 1 eV in r²SCAN, it missed 66 measured coefficients by 20 μV/K in the median, and nine in ten by under 70."}, "notes": ["BoltzTraP2 interpolated the bands from 696 k-points that symmetry leaves distinct, and misses further points near the edges by about 18 meV.", "Each mass is that of one parabolic band with as many holes and the same conductivity or Seebeck coefficient. Those are of the holes alone, and count the undoped crystal's own among them.", "While one sign of carrier conducts, the coefficient depends on how the relaxation time changes with energy, and not on its length. The second set of values has scattering in proportion to the density of states, which in doped crystals missed measurements by more, nearly always falling short, and sometimes had the wrong sign.", "Doping only moves the Fermi level in the static crystal's bands, which is crude at 10²¹ per cm³. Phonon drag and polarons are left out, and whether the crystal can be so doped or so heated isn't calculated."], "caution": "Some of these results are doubtful; see the notes after them.", "values": {"seebeck_coefficient_microvolt_per_K": null}, "structure": {"cell": {"a": 17.185, "b": 3.837, "c": 3.863}, "sites": [["Lu", "4c", 0.1394, 0.25, 0.2355], ["As", "4c", 0.0014, 0.25, 0.719], ["Se", "4c", 0.312, 0.25, 0.2379]], "relaxed_in": "r²SCAN", "starting_structure": "a calculated one from the Materials Project"}, "ground_state": {"method": "r²SCAN", "program": "dft", "energy_above_hull_meV_per_atom": 10, "magnetic_order": "none"}, "notes_on_the_results": {"notes": ["The interpolation misses further points near the edges by about 18 meV, which is more than our check allows. So the figures are only a guide, and aren't counted as this crystal's values.", "The bands are r²SCAN's, corrected by a fit to HSE06's own levels at 50 k-points. Near the edges the fit misses a point that is left out of it by about 17 meV, on average.", "The bands have a gap of 0.06 eV, against a gap of 0.05 eV in r²SCAN with spin–orbit coupling. A narrow gap or an overlap can change much with the method, and these results with it. HSE06 was made self-consistent on a thin k-mesh, which can widen a narrow gap by about 0.05 eV.", "Within 0.3 eV of their top, the valence bands have maxima at a point near k = (0.04, 0, 0.48) (2 valleys) and at the zone-boundary point k = (0.5, 0, 0.5) (one valley, 0.04 eV lower). Here k is in the reciprocal axes of the conventional cell. Near the conduction band's bottom the fit misses one of HSE06's own levels by 42 meV. Valleys with a barrier of under 15 meV between them count as one.", "If the real crystal has a gap, even HSE06 may leave it too narrow or closed, since the structure was relaxed without one, which can move the bonds that set it.", "The undoped crystal's own electrons and holes change the coefficient by 10 μV/K or more up to 10¹⁹ per cm³ at 300 K, up to 10¹⁹ at 600 K and up to 10²⁰ at 900 K, and the second set's often at heavier doping and lower temperature too. Those values, of which some even have their sign reversed, hang on the gap, and on giving electrons and holes the same relaxation time.", "The undoped values hang on the gap, and the coefficient above all on the assumption that electrons and holes have the same relaxation time. At 300, 600 and 900 K the two sets disagree even in its sign, so the bands alone don't settle it.", "A null Seebeck coefficient at one doping is where the Fermi level would lie over 0.5 eV beyond the gap, which wasn't calculated.", "The values without an axis are for grains of all orientations side by side. It can conduct under 5% as well along a as it does at best, so the coefficient there is of little use, and a few carriers of the other sign can set it.", "The highest power factor is sought among the dopings of 10¹⁷ to 10²¹ per cm³ that give the coefficient the carriers' own sign, and leave the Fermi level within 0.5 eV of the gap. At 300, 600 and 900 K it is still rising at one of those limits. At 300 and 600 K its coefficient is under 100 μV/K in size, so the carriers' own conduction of heat would leave a poor thermoelectric.", "The remaining notes are on the crystal's structure and ground state.", "The ground state's bands, in r²SCAN, touch or overlap only slightly, and that functional can close a real gap."]}, "run_times": {"this_property": ["r²SCAN+SOC single point with band energies, 16 runs (12 atoms, 72 k-points): from 12 s (bands at 4 k-points) to 93 s (bands at 65 k-points) on 16 vCPUs, summing to 12 min.", "Gaussian-process model of a hybrid's correction to the bands, 4 runs: 2 to 3 s each on 4 vCPUs (AMD EPYC), summing to 11 s.", "HSE06+SOC single point with band energies, 7 runs (12 atoms, 18 k-points, bands at 6 k-points, light settings): 1.8 to 2.9 min each on 32 vCPUs (Intel Xeon), summing to 16 min.", "BoltzTraP2, band interpolation and Boltzmann transport (12 atoms, 10 bands, 696 irreducible k-points): 31 s on 4 vCPUs (AMD EPYC).", "BoltzTraP2, band interpolation and search for valleys (12 atoms, 10 bands, 696 irreducible k-points): 27 s on 4 vCPUs (AMD EPYC).", "Together these used 12 vCPU-hours."]}}